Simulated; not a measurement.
{"formula": "Ba2BiMnS5", "space_group": "Cmc2_1", "property": "lattice thermal conductivity", "of": {"temperature_K": 300}, "method": {"name": "the phonons' Boltzmann equation with three-phonon, four-phonon and isotope scattering but none by spins, and wave-like tunnelling between branches, on forces from r²SCAN+rVV10", "program": "The DFT code, phono3py 4.13 and FourPhonon 1.3, with our own scripts for the force constants", "known_error": "In our test of r²SCAN near 300 K on 7 crystals with such strongly damped phonons, it was typically a factor of 1.4 from the measured value, and mostly too low. None of those was a metal or a magnet, or held hydrogen."}, "notes": ["The crystal is taken as perfectly ordered, and any mixing of its elements on one kind of site, as in a solid solution, would usually lower the conductivity, and greatly if their masses differ widely.", "The conductivity is a mean over directions, for the perfect lattice as it is at 0 K, whether or not that survives to this temperature.", "The force constants were fitted to the forces in 40 randomly displaced supercells, without the long-range forces of Born charges, for which the crystal's gap in r²SCAN+rVV10 is too narrow.", "The strongest bonds set the cubic forces' share, which says little of a loosely held atom.", "The carriers' medians are weighted by the heat that each mode carries, and that of the free path needn't be the product of the other two. These medians follow whichever modes still carry the heat, so more scattering can raise them.", "The carriers' speed along a direction is only its part that way, and the figures that name no direction are of the mean.", "Branches are counted from the lowest at each wavevector.", "The phonons' mesh has 390 wavevectors, and a listed mode's share of the heat is that of all its equivalent wavevectors together. The modes nearest Γ also stand for the longer waves that the mesh misses, so their shares, and those of the lowest frequencies, depend on the mesh.", "Tunnelling between branches is in the conductivity, and is left out of the shares of the heat and of the medians.", "An element's sites are numbered in the order in which the structure lists them.", "The heat capacity and the diffusivity too are the vibrations' alone.", "Wavevectors q are in the reciprocal axes of the conventional cell.", "The vibrations are calculated without spin–orbit coupling, which can shift them with such heavy atoms.", "The remaining notes are on the crystal's structure and ground state.", "Without spin–orbit coupling, the gap in r²SCAN+rVV10 of a compound of Pb, Bi or Po can be far wider than the real one, as it is in PbTe and Bi₂Te₃.", "r²SCAN+rVV10 can choose the wrong magnetic order, or give one to a crystal that really has none."], "caution": "Some of these results are doubtful; see the notes after them.", "values": {"conductivity_W_per_m_K": 1.1, "conductivity_by_axis_W_per_m_K": {"a": 2.0, "b": 0.65, "c": 0.72}, "isotopically_pure_conductivity_W_per_m_K": 1.1, "conductivity_in_100_nm_grains_W_per_m_K": 0.91, "conductivity_by_axis_within_one_100_nm_grain_W_per_m_K": {"a": 1.7, "b": 0.5, "c": 0.58}, "frequency_below_which_heat_is_carried_in_100_nm_grains_cm-1": {"50%": 40, "90%": 103}, "percent_of_heat_by_the_lowest_three_branches_in_100_nm_grains": 55, "lattice_thermal_diffusivity_mm2_per_s": 0.75, "isochoric_heat_capacity_MJ_per_m3_K": 1.48, "heat_carriers": {"median_free_path_nm": 15, "median_speed_km_per_s": 1.6, "median_lifetime_ps": 7.9, "percent_of_heat_capacity_that_carries_half_the_heat": 0.99}, "heat_carriers_along_the_best_direction": {"median_speed_km_per_s": 1.5, "median_lifetime_ps": 6.4, "percent_of_heat_capacity_that_carries_half_the_heat": 1.1}, "heat_carriers_along_the_worst_direction": {"median_speed_km_per_s": 1.4, "median_lifetime_ps": 14, "percent_of_heat_capacity_that_carries_half_the_heat": 0.14}, "frequency_below_which_heat_is_carried_cm-1": {"50%": 33, "90%": 95}, "percent_of_heat_by_frequency_cm-1": {"0 to 20": 26, "20 to 40": 33, "40 to 60": 19, "60 to 80": 8, "80 to 100": 6, "100 to 120": 3, "120 to 140": 1, "over 140": 5}, "percent_of_heat_by_branch": {"1": 26, "2": 21, "3": 17, "4": 5, "5": 5, "6": 2, "7 to 54": 25}, "modes_that_carry_the_most_heat": [{"branch": 1, "at": "q = (1/13, 0, 1/5)", "equivalent_wavevectors": 4, "frequency_cm-1": 15, "speed_km_per_s": 2.0, "lifetime_ps": 56, "percent_of_heat": 3.6}, {"branch": 3, "at": "q = (0, 0, 1/5)", "equivalent_wavevectors": 2, "frequency_cm-1": 17, "speed_km_per_s": 3.2, "lifetime_ps": 39, "percent_of_heat": 3.0}, {"branch": 1, "at": "q = (1/13, 1/3, 1/5)", "equivalent_wavevectors": 8, "frequency_cm-1": 19, "speed_km_per_s": 1.9, "lifetime_ps": 26, "percent_of_heat": 2.7}, {"branch": 1, "at": "q = (1/13, 0, 0)", "equivalent_wavevectors": 2, "frequency_cm-1": 14, "speed_km_per_s": 2.3, "lifetime_ps": 49, "percent_of_heat": 2.5}, {"branch": 2, "at": "q = (0, 1/3, 0)", "equivalent_wavevectors": 2, "frequency_cm-1": 15, "speed_km_per_s": 2.3, "lifetime_ps": 44, "percent_of_heat": 2.3}, {"branch": 3, "at": "q = (0, 1/3, 0)", "equivalent_wavevectors": 2, "frequency_cm-1": 22, "speed_km_per_s": 3.3, "lifetime_ps": 20, "percent_of_heat": 2.1}, {"branch": 3, "at": "q = (0, 1/3, 1/5)", "equivalent_wavevectors": 4, "frequency_cm-1": 27, "speed_km_per_s": 3.0, "lifetime_ps": 14, "percent_of_heat": 1.9}, {"branch": 3, "at": "q = (1/13, 0, 0)", "equivalent_wavevectors": 2, "frequency_cm-1": 26, "speed_km_per_s": 4.0, "lifetime_ps": 13, "percent_of_heat": 1.9}], "heat_capacity_weighted_anharmonic_linewidth_percent_of_frequency": 4.3, "cubic_forces_at_classical_thermal_displacements_percent_of_harmonic": 22, "four_phonon_percent_of_heat_carrying_phonons_scattering": 10, "tunnelling_percent_of_conductivity": 16}, "structure": {"cell": {"a": 4.206, "b": 17.775, "c": 12.738}, "sites": [["Ba", "4a", 0, 0.1173, 0], ["Ba", "4a", 0, 0.1327, 0.3562], ["Bi", "4a", 0, 0.1993, 0.6603], ["Mn", "4a", 0, 0.4523, 0.2642], ["S", "4a", 0, 0.0198, 0.6947], ["S", "4a", 0, 0.2971, 0.0168], ["S", "4a", 0, 0.3232, 0.3167], ["S", "4a", 0, 0.3437, 0.6764], ["S", "4a", 0, 0.4932, 0.9206]], "relaxed_in": "r²SCAN+rVV10", "starting_structure": "a calculated one from the Alexandria database"}, "ground_state": {"method": "r²SCAN+rVV10", "program": "dft", "energy_above_hull_meV_per_atom": 43, "magnetic_order": "antiferromagnetic"}, "notes_on_the_results": {"notes": ["The forces are those of the antiferromagnetic state that was calculated, at 0 K. Its spins then have less symmetry than the crystal, so the fit averages the force constants over their domains, and misses the harmonic forces by 3.3%. Heat that the spins carry is left out, and so is their scattering of phonons. That scattering would lower the lattice's part, above all where the spins are disordered. In our test at 300 K, MnF₂, MnO and MnTe, and NiO and Fe₂O₃ with a U, came out at 0.7 to 1.4 times their measured conductivities, but Cr₂O₃ at 3.4 times.", "The conductivity would be 10% higher without four-phonon scattering, and 2% lower in the relaxation-time approximation.", "Our own correction for the longest sound waves, which phono3py's mesh samples poorly, gives 11% of the conductivity.", "The grains' walls are taken to scatter every phonon. The conductivity in grains includes 0.18 W/(m K) of tunnelling, which was calculated again with the walls' scattering added to the modes' widths. The values by axis within one grain include tunnelling.", "Tunnelling isn't calculated again for the mean values without four-phonon scattering and with one isotope of each element, but is held at 0.18 W/(m K).", "By the fitted force constants, the lowest optical mode at Γ is 35 cm⁻¹, moving the atoms mostly along a, with 94% of its kinetic energy on Bi; and the lowest mode of the waves that double the cell, at q = (0, 0, 1/2), is 22 cm⁻¹, moving the atoms mostly along b, with 36% of its kinetic energy on Ba (20% on Ba2 and 16% on Ba1), 33% on Bi and 23% on S. Under 40 cm⁻¹ the fit can be off by tens of cm⁻¹, and can hide a weak instability. A mode can be low because its atoms are heavy, so these shares needn't show which atom is held most loosely.", "At 300 K its phonons are strongly damped. Heat then also shifts their frequencies, which is left out, and can change the value by a third or more.", "A separate calculation of its harmonic spectrum, by frozen waves, found no imaginary mode at its own wavevectors.", "The remaining notes are on the crystal's structure and ground state.", "Against the structure on which the magnetic orders were first compared, the lowest one's relaxation shifts atoms by up to 0.09 Å.", "The ground state's band edges weren't searched for again with spin–orbit coupling, so its gap with that may be too wide."]}, "run_times": {"this_property": ["Drawing of randomly displaced supercells: 3 s on 4 vCPUs (AMD EPYC).", "r²SCAN+rVV10 single point, 42 runs (spin-polarised): from 92 s (108 atoms, 2×2×2 k-mesh) to 6.8 min (180 atoms, 2×2×2 k-mesh) on 16 vCPUs (AMD EPYC), summing to 2.8 h.", "r²SCAN+rVV10 single point, 2 runs (180 atoms, 12 k-points, spin-polarised): 3.8 to 5.4 min each on 32 vCPUs (AMD EPYC).", "phono3py and FourPhonon, phonon Boltzmann transport with three-phonon scattering and randomly sampled four-phonon processes, after a fit of force constants to given forces (18 atoms, 390 three-phonon q-points): 5.1 min on 16 vCPUs (AMD EPYC).", "Together these used 52 vCPU-hours."]}}